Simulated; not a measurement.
{"formula": "Cs2SnAs2O6", "space_group": "P-3m1", "property": "electric field gradients and quadrupole couplings", "method": {"name": "r²SCAN", "program": "dft", "known_error": "In our tests on 74 crystals, 83 quadrupole couplings of various elements lay typically 10% from the measured ones, and within 25% four times in five, though small ones can be far off."}, "notes": ["The gradients are for atoms at rest. Vzz is the tensor's principal value of largest size. A coupling is the size of eQVzz/h, for the isotope's tabulated quadrupole moment Q (Stone, IAEA, INDC(NDS)-0833, 2021).", "Spin–orbit coupling is left out, which can move the gradients at and beside Sn. In our tests it moved some heavy elements' by next to nothing, and Bi's in Bi₂Se₃ by over half.", "The remaining notes are on the crystal's structure and ground state.", "The gap in r²SCAN is typically 20 to 30% too narrow, by our tests."], "structure": {"cell": {"a": 5.618, "c": 7.396}, "sites": [["Cs", "2d", "1/3", "2/3", 0.3854], ["Sn", "1a", 0, 0, 0], ["As", "2d", "1/3", "2/3", 0.9366], ["O", "6i", 0.171, 0.829, 0.8247]], "relaxed_in": "r²SCAN", "starting_structure": "a calculated one, made by putting other elements into a structure from the Materials Project or the Crystallography Open Database and relaxing it with the learned potential PET-OMat"}, "values": {"sites": {"Cs": {"Vzz_1e21_V_per_m2": -4.98, "asymmetry": 0.0, "isotope": "133Cs", "quadrupole_coupling_size_MHz": 0.413, "highest_NQR_line_MHz": 0.089}, "Sn": {"Vzz_1e21_V_per_m2": 0.93, "asymmetry": 0.0}, "As": {"Vzz_1e21_V_per_m2": -25.5, "asymmetry": 0.0, "Vzz_axis": "along c", "isotope": "75As", "quadrupole_coupling_size_MHz": 192, "highest_NQR_line_MHz": 95.9}, "O": {"Vzz_1e21_V_per_m2": 9.09, "asymmetry": 0.79, "isotope": "17O", "quadrupole_coupling_size_MHz": 5.63, "highest_NQR_line_MHz": 1.54}}}, "ground_state": {"method": "r²SCAN", "program": "dft", "energy_above_hull_meV_per_atom": 11, "magnetic_order": "none"}, "notes_on_the_results": {"notes": ["By Löwdin's projections, As's p orbital along the axis of Vzz holds 0.99 electrons, and the two across it 0.62 each on average. These counts move charge from anions to cations, so they compare only between sites with like neighbours, and to about 0.03 electron. In our tests such counts followed large changes of a gradient, but not always those of about 10%."]}, "run_times": {"this_property": ["r²SCAN single point with electric field gradients (11 atoms, 240 k-points): 12 s on 4 vCPUs (Intel Xeon).", "r²SCAN single point (11 atoms, 240 k-points): 8 s on 4 vCPUs (AMD EPYC).", "Together these used 80 vCPU-seconds."]}}